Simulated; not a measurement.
{"formula": "Sr4CuRh2O9", "space_group": "C2", "property": "relaxed structure and formation energy", "method": {"name": "r²SCAN+U (U = 3 eV on Cu)", "program": "dft", "known_error": "On oxides, oxysalts and halides of mono- and divalent Cu in our tests, each left out of the fit of its elements' energies, it missed measured formation enthalpies by 0.02 eV per atom on average. Its competing phases and elements may have used any of our builds. Put on one zero, their energies agreed within 0.13 meV per atom in nine of ten, but about one magnetic run in fifty ended in another state."}, "notes": ["A learned potential took the relaxation's first steps, and DFT finished it. No distortion of lower symmetry was looked for, except any that an order of spins or orbitals brings, so the crystal may be unstable against one.", "The hull is built from a list of measured and predicted phases of these elements, in the same method. Most of those were relaxed by a learned potential and then loosely by DFT, which in a few left the potential's cell as it was.", "The energies of the metals with a U, and of O₂, F₂ and Cl₂, each have a shift that is fitted to measured formation enthalpies.", "The states at the Fermi level are averaged over about 0.1 eV.", "A label such as Sr1 counts that element's sites, in the structure's order.", "The formation energy is relative to fcc Sr (ferromagnetic in r²SCAN, unlike the real metal; the moments lower that metal by about 8 meV per Sr atom), Cu's fitted energy, fcc Rh and O₂'s fitted energy.", "Our list of phases has no other structure of this formula, so none was compared.", "The calculation leaves out spin–orbit coupling, which is strong on Rh, and can change or remove the moments, and with them the order and any gap.", "r²SCAN+U can choose the wrong magnetic order, or give one to a crystal that really has none."], "caution": "Some of these results are doubtful; see the notes after them.", "structure": {"cell": {"a": 16.674, "b": 9.691, "c": 8.045, "beta": 90.63}, "sites": [["Sr", "2a", 0, 0, 0], ["Sr", "2b", 0, 0.0288, 0.5], ["Sr", "4c", 0.0142, 0.6777, 0.2508], ["Sr", "4c", 0.1512, 0.1723, 0.2495], ["Sr", "4c", 0.1629, 0.2055, 0.7591], ["Sr", "4c", 0.1663, 0.5156, 0.4969], ["Sr", "4c", 0.1854, 0.5285, 0.0082], ["Cu", "2a", 0, 0.4184, 0], ["Cu", "4c", 0.1691, 0.7922, 0.7667], ["Rh", "4c", 0.0007, 0.3529, 0.6613], ["Rh", "4c", 0.166, 0.8544, 0.1021], ["Rh", "4c", 0.1671, 0.8613, 0.4269], ["O", "2b", 0, 0.5181, 0.5], ["O", "4c", 0.005, 0.1792, 0.7818], ["O", "4c", 0.0803, 0.4308, 0.1849], ["O", "4c", 0.0788, 0.4382, 0.8187], ["O", "4c", 0.0793, 0.919, 0.2609], ["O", "4c", 0.082, 0.2826, 0.5011], ["O", "4c", 0.0908, 0.756, 0.9493], ["O", "4c", 0.0929, 0.7706, 0.5791], ["O", "4c", 0.1561, 0.0236, 0.9702], ["O", "4c", 0.1602, 0.0316, 0.5398], ["O", "4c", 0.1776, 0.6899, 0.2681], ["O", "4c", 0.2482, 0.7989, 0.5894], ["O", "4c", 0.2503, 0.782, 0.9502], ["O", "4c", 0.2455, 0.9466, 0.2617]], "relaxed_in": "r²SCAN+U (U = 3 eV on Cu)", "before_relaxation": {"source": "a guess, made by putting other elements into another crystal's structure, and relaxing or resizing it with learned potentials", "space_group": "C2", "cell": {"a": 16.577, "b": 9.7, "c": 8.145, "beta": 90.16}, "sites": [["Sr", "2a", 0, 0, 0], ["Sr", "2b", 0, 0.0264, 0.5], ["Sr", "4c", 0.0161, 0.6735, 0.2541], ["Sr", "4c", 0.1484, 0.1656, 0.2535], ["Sr", "4c", 0.1596, 0.2002, 0.7536], ["Sr", "4c", 0.1737, 0.5158, 0.4938], ["Sr", "4c", 0.1881, 0.5278, 0.0066], ["Cu", "2a", 0, 0.4163, 0], ["Cu", "4c", 0.1678, 0.7906, 0.7635], ["Rh", "4c", 0.001, 0.355, 0.6627], ["Rh", "4c", 0.1662, 0.8513, 0.098], ["Rh", "4c", 0.1683, 0.8541, 0.4247], ["O", "2b", 0, 0.5207, 0.5], ["O", "4c", 0.0047, 0.1726, 0.7724], ["O", "4c", 0.077, 0.428, 0.1703], ["O", "4c", 0.0769, 0.4319, 0.8317], ["O", "4c", 0.0806, 0.9112, 0.2612], ["O", "4c", 0.0831, 0.2907, 0.4991], ["O", "4c", 0.0911, 0.7606, 0.9353], ["O", "4c", 0.0949, 0.7685, 0.5884], ["O", "4c", 0.1562, 0.0285, 0.9765], ["O", "4c", 0.1625, 0.0307, 0.5345], ["O", "4c", 0.1771, 0.6824, 0.2606], ["O", "4c", 0.245, 0.7921, 0.5969], ["O", "4c", 0.2461, 0.7828, 0.9317], ["O", "4c", 0.2477, 0.9375, 0.258]]}}, "values": {"formation_energy_eV_per_atom": -2.136, "energy_above_hull_meV_per_atom": 0, "band_gap_eV": 0.0, "states_at_fermi_level_per_eV_per_atom": 0.27, "unenhanced_sommerfeld_coefficient_mJ_per_K2_per_mol_of_atoms": 0.64, "density_g_per_cm3": 5.85, "volume_Å3_per_atom": 13.54, "magnetic_order": "ferromagnetic", "kind_of_order_is_decided_in_this_method": false, "net_moment_μB_per_formula_unit": 3.0, "dimensions_of_bonding": 3, "is_polar": true, "nearest_neighbours_Å": {"Rh–O": 1.89, "Cu–O": 1.95, "Sr–O": 2.43}, "neighbours": {"Sr1 and Sr5": "8 O at 2.44 to 2.84 Å [more O from 3.31 Å]", "Sr2": "10 O at 2.58 to 3.01 Å", "Sr3": "9 O at 2.43 to 3.07 Å", "Sr4": "9 O at 2.44 to 2.82 Å", "Sr6": "10 O at 2.51 to 3.15 Å", "Sr7": "8 O at 2.46 to 2.75 Å", "Cu1": "4 O (2 at 1.98 and 2 at 1.99 Å) [CuO₄ square, angles 84 to 96°]", "Cu2": "5 O (4 at 1.95 to 2.01 and 1 at 2.79 Å) and 2 Rh at 2.77 and 2.81 Å [CuO₄ square, angles 83 to 97°; 1 more O at 2.95 Å]", "Rh1, Rh2 and Rh3": "6 O at 1.89 to 2.10 Å [RhO₆ octahedron, uneven bonds, angles 82 to 97°]", "O1, O5, O6, O11 and O14": "2 Rh at 2.00 to 2.10 Å (77 to 81° apart) and 4 Sr at 2.51 to 2.81 Å", "O2 and O10": "1 Rh at 1.89 to 1.94 Å and 4 Sr at 2.44 to 2.91 Å", "O3, O4, O7 and O13": "1 Rh at 1.99 to 2.00 Å, 1 Cu at 1.98 to 2.01 Å (Rh–O–Cu 88 to 90°) and 4 Sr at 2.46 to 3.08 Å", "O8": "1 Rh at 1.96 Å, 1 Cu at 1.97 Å (Rh–O–Cu 91°) and 4 Sr (1 at 2.43 and 3 at 2.84 to 3.07 Å)", "O9": "1 Rh at 1.96 Å, 4 Sr at 2.45 to 2.67 Å and 1 Cu at 2.79 Å", "O12": "1 Cu at 1.95 Å, 1 Rh at 1.97 Å (Cu–O–Rh 92°) and 3 Sr (1 at 2.44, 1 at 2.64 and 1 at 3.15 Å)"}, "shortest_distances_of_other_pairs_Å": {"Rh–Rh": 2.6, "Sr–Rh": 3.13, "Sr–Cu": 3.22, "Sr–Sr": 3.53}, "lowest_mixture_of_other_formulas": [{"formula": "Sr3CuRhO6", "space_group": "C2/c", "share_of_atoms": 0.688, "formation_energy_eV_per_atom": -2.21, "structure_is_from": "the Materials Project"}, {"formula": "SrRhO3", "space_group": "Cmcm", "share_of_atoms": 0.312, "formation_energy_eV_per_atom": -1.942, "structure_is_by_analogy": true}], "energy_above_that_mixture_meV_per_atom": -10}, "notes_on_the_results": {"notes": ["Through its 8 to 10 O, each Sr shares faces with 4 to 6 Sr and 2 to 4 Rh, edges with 2 to 4 Sr, 0 to 3 Cu and 0 to 1 Rh, and corners with 4 to 6 Sr, 0 to 3 Cu and 2 to 4 Rh. Through its 4 O, Cu1 shares edges with 4 Sr and 2 Rh, and corners with 8 Sr. Through its 5 O, Cu2 shares a face with 1 Rh, edges with 6 Sr and 1 Rh, and corners with 7 Sr. Through its 6 O, Rh1 shares faces with 6 Sr and 1 Rh, an edge with 1 Cu, and corners with 6 Sr. Through its 6 O, Rh2 shares faces with 6 Sr, 1 Cu and 1 Rh, and corners with 6 Sr. Through its 6 O, Rh3 shares faces with 5 Sr and 1 Rh, edges with 1 Sr and 1 Cu, and corners with 6 Sr.", "The relaxed crystal is itself among the listed phases, one built by analogy with a form of Sr₄FeRh₂O₉.", "The magnetic order is undecided, since the lowest states are too close to rank with confidence.", "Occupations of the d shells' natural orbitals, out of 1 for each spin, with U = 3 eV on Cu: Cu1, majority 1.00 × 3, 0.99, 0.98 and minority 1.00 × 2, 0.99, 0.98, 0.42; Cu2, majority 1.00 × 3, 0.99, 0.98 and minority 1.00 × 2, 0.99, 0.98, 0.42.", "The electrons with a U may settle in several states, and this is the lowest that a search found in this cell.", "Its Fermi level lies about 0.6 eV below a gap of about 0.8 eV, with 6 holes between them for every 48 atoms.", "The crystal comes out as a metal with its U, which suits insulators: a U favours moments, and an order of charges or orbitals that would open a gap can be missed."]}, "run_times": {"relaxation_and_ground_state": ["The learned potential PET-MAD, first guess at the structure, which DFT may not use (48 atoms): 16 s on 4 vCPUs (AMD EPYC).", "r²SCAN+U single point, 39 runs: from 16 s (48 atoms, 9 k-points, spin-polarised, light settings) to 11 min (48 atoms, 192 k-points, spin-polarised) on 16 vCPUs (AMD EPYC), summing to 87 min.", "r²SCAN+U search for the lowest filling of the orbitals (48 atoms, 6 k-points, spin-polarised, light settings): 12 min on 16 vCPUs (AMD EPYC).", "r²SCAN+U search for the lowest filling of the orbitals (48 atoms, 6 k-points, spin-polarised, light settings): 2.2 min on 4 vCPUs (AMD EPYC).", "r²SCAN+U relaxation, 4 runs (spin-polarised): from 3.4 min (48 atoms, 72 k-points, 5 steps) to 18 min (96 atoms, 36 k-points, 13 steps) on 16 vCPUs (AMD EPYC), summing to 38 min.", "r²SCAN+U single point, 30 runs (spin-polarised, light settings): from 2.4 min to 20 min (both of those: 48 atoms, 48 k-points) on 16 vCPUs (AMD EPYC), summing to 2.4 h.", "r²SCAN+U single point, 6 runs (spin-polarised, light settings): from 7.6 min (48 atoms, 48 k-points) to 16 min (96 atoms, 24 k-points) on 32 vCPUs (AMD EPYC), summing to 72 min.", "r²SCAN+U single point, with its SCF unconverged, 5 runs (spin-polarised, light settings): from 13 min (48 atoms, 48 k-points) to 19 min (96 atoms, 24 k-points) on 16 vCPUs (AMD EPYC), summing to 81 min.", "r²SCAN+U single point with band energies, 3 runs (48 atoms, 192 k-points, spin-polarised): from 4.5 min (bands at 15 k-points) to 6.5 min (bands at 115 k-points) on 16 vCPUs (AMD EPYC), summing to 17 min.", "Together these used 139 vCPU-hours."]}}